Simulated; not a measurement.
{"formula": "YMoN3", "space_group": "Ama2", "property": "Seebeck coefficient against doping and temperature", "of": {"carriers": "electrons"}, "method": {"name": "Boltzmann equation at a constant relaxation time, on HSE06's bands with spin–orbit coupling, as our own script fitted them to its levels and r²SCAN's", "program": "The DFT code and BoltzTraP2 26.3.1", "known_error": "In our only tests with gaps over 1 eV in r²SCAN, on three oxides and TiCoSb, whose gaps reach 2.2 eV, it fell short of all 14 measured coefficients, typically by a third."}, "notes": ["BoltzTraP2 interpolated the bands from 472 k-points that symmetry leaves distinct, and misses further points near the edges by about 1 meV.", "Each mass is that of one parabolic band with as many electrons and the same conductivity or Seebeck coefficient.", "While one sign of carrier conducts, the coefficient depends on how the relaxation time changes with energy, and not on its length. The second set of values has scattering in proportion to the density of states, which in doped crystals missed measurements by more, nearly always falling short, and sometimes had the wrong sign.", "The highest power factor is sought among the dopings of 10¹⁷ to 10²¹ per cm³ that give the coefficient the carriers' own sign, and leave the Fermi level within 0.5 eV of the gap.", "Doping only moves the Fermi level in the static crystal's bands, which is crude at 10²¹ per cm³. Phonon drag and polarons are left out, and whether the crystal can be so doped or so heated isn't calculated.", "The remaining notes are on the crystal's structure and ground state.", "The gap in r²SCAN is typically 20 to 30% too narrow, by our tests."], "caution": "Some of these results are doubtful; see the notes after them.", "structure": {"cell": {"a": 3.741, "b": 14.45, "c": 5.405}, "sites": [["Y", "4b", 0.25, 0.1676, 0], ["Mo", "4b", 0.25, 0.4114, 0.0508], ["N", "4b", 0.25, 0.0551, 0.6482], ["N", "4b", 0.25, 0.3028, 0.2301], ["N", "4b", 0.25, 0.3852, 0.7298]], "relaxed_in": "r²SCAN", "starting_structure": "a calculated one from the Alexandria database"}, "values": {"net_doping_per_cm3": [1e+18, 1e+19, 1e+20, 1e+21], "seebeck_coefficient_microvolt_per_K": {"300 K": [-538, -342, -155, -25], "600 K": [-611, -413, -218, -51], "900 K": [-650, -452, -255, -77]}, "seebeck_coefficient_with_scattering_by_density_of_states_microvolt_per_K": {"300 K": [-489, -296, -132, -15], "600 K": [-584, -387, -197, -33], "900 K": [-626, -428, -232, -49]}, "seebeck_coefficient_by_axis_microvolt_per_K": {"a": {"300 K": [-539, -342, -155, -25], "600 K": [-611, -413, -218, -51], "900 K": [-650, -452, -255, -77]}, "b": {"300 K": [-435, -235, -29, -96], "600 K": [-561, -367, -211, -171], "900 K": [-751, -558, -390, -240]}, "c": {"300 K": [-540, -343, -156, -24], "600 K": [-612, -413, -218, -49], "900 K": [-649, -451, -254, -72]}}, "conductivity_over_relaxation_time_1e18_per_ohm_m_s": {"300 K": [0.033, 0.33, 3.1, 23], "600 K": [0.029, 0.29, 2.9, 23], "900 K": [0.027, 0.27, 2.7, 22]}, "conductivity_over_relaxation_time_by_axis_1e18_per_ohm_m_s": {"a": {"300 K": [0.051, 0.51, 4.9, 37], "600 K": [0.046, 0.46, 4.5, 36], "900 K": [0.043, 0.43, 4.2, 34]}, "b": {"300 K": [0.00091, 0.0084, 0.039, 0.46], "600 K": [0.00039, 0.0037, 0.028, 0.6], "900 K": [0.00039, 0.0039, 0.038, 0.85]}, "c": {"300 K": [0.046, 0.46, 4.4, 33], "600 K": [0.042, 0.42, 4.1, 32], "900 K": [0.038, 0.38, 3.8, 30]}}, "fermi_level_above_the_conduction_band_bottom_eV": {"300 K": [-0.1, -0.04, 0.04, 0.27], "600 K": [-0.25, -0.13, 0.0, 0.27], "900 K": [-0.42, -0.24, -0.05, 0.25]}, "conductivity_mass_in_electron_masses": {"300 K": [0.86, 0.86, 0.91, 1.2], "600 K": [0.96, 0.96, 0.98, 1.2], "900 K": [1.0, 1.0, 1.1, 1.3]}, "seebeck_mass_in_electron_masses": {"300 K": [1.4, 1.4, 1.4, 0.83], "600 K": [1.2, 1.2, 1.2, 0.86], "900 K": [1.1, 1.1, 1.1, 0.88]}, "highest_power_factor_over_relaxation_time_1e10_W_per_m_K2_s": {"300 K": 7.4, "600 K": 14, "900 K": 21}, "doping_at_that_power_factor_per_cm3": {"300 K": 9e+19, "600 K": 2e+20, "900 K": 3e+20}, "seebeck_coefficient_at_that_power_factor_microvolt_per_K": {"300 K": -161, "600 K": -170, "900 K": -172}, "gap_of_these_bands_eV": 1.98}, "ground_state": {"method": "r²SCAN", "program": "dft", "energy_above_hull_meV_per_atom": 34, "magnetic_order": "none"}, "notes_on_the_results": {"notes": ["The bands are r²SCAN's, corrected by a fit to HSE06's own levels at 54 k-points. Near the edges the fit misses a point that is left out of it by about 2 meV, on average.", "The bands have a gap of 1.98 eV, against a gap of 1.26 eV in r²SCAN with spin–orbit coupling.", "Within 0.3 eV of their bottom, the conduction bands have minima at the zone-boundary point k = (0, 1, 0) (one valley). Here k is in the reciprocal axes of the conventional cell. Valleys with a barrier of under 15 meV between them count as one.", "The values without an axis are for grains of all orientations side by side. It can conduct under 5% as well along b as it does at best, so the coefficient there is of little use.", "The remaining notes are on the crystal's structure and ground state.", "The crystal lies 34 meV per atom above another structure of this formula, one from the Materials Project in space group C2/c."]}, "run_times": {"this_property": ["r²SCAN+SOC single point with band energies, 6 runs (10 atoms, 80 k-points): from 8 s (bands at 11 k-points) to 42 s (bands at 135 k-points) on 16 vCPUs (Intel Xeon), summing to 2.2 min.", "r²SCAN+SOC single point with band energies, 2 runs (10 atoms, 80 k-points): 15 s (bands at 4 k-points) and 21 s (bands at 6 k-points) on 4 vCPUs (Intel Xeon).", "Gaussian-process model of a hybrid's correction to the bands, 3 runs: 3 to 6 s each on 4 vCPUs (AMD EPYC), summing to 14 s.", "HSE06+SOC single point with band energies, 2 runs (10 atoms, 32 k-points, light settings): 1.9 min (bands at 19 k-points) and 2.3 min (bands at 24 k-points) on 16 vCPUs (Intel Xeon).", "BoltzTraP2, band interpolation and Boltzmann transport (10 atoms, 12 bands, 472 irreducible k-points): 7 s on 4 vCPUs (AMD EPYC).", "BoltzTraP2, band interpolation and search for valleys (10 atoms, 12 bands, 472 irreducible k-points): 3 s on 4 vCPUs (AMD EPYC).", "Together these used 1.8 vCPU-hours."]}}